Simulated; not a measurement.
{"formula": "AlIrF6", "space_group": "R-3", "property": "refractive index and optical absorption", "method": {"name": "r²SCAN with spin–orbit coupling, by independent particles, with the shift that would give HSE06's gap without the coupling, and without excitons, local fields or phonons", "program": "dft", "known_error": "In our tests it missed 15 measured gaps of compounds of Tl, Pb or Bi by 0.4 eV on average, mostly too low, and eight refractive indices were 4% too high."}, "notes": ["Each transition is smeared by 0.1 eV, which limits how well an onset is placed.", "If this gap lies between the filled and the empty d levels of Ir, excitations within that shell can absorb light far below it.", "The onsets share the error of HSE06's gap. We have no test on such crystals, and in our tests on nine compounds of Pd, Pt or Ir without moments, none an oxide, fluoride or chloride, HSE06 missed the measured gap by 0.3 eV on average, either way.", "The remaining notes are on the crystal's structure and ground state.", "In our tests on compounds of Rh, Ir, Pd, Pt or Au with oxygen or a halogen, the gap in r²SCAN was typically 30 to 50% narrower than HSE06's, which may itself be too wide.", "With spin–orbit coupling a gap in r²SCAN is usually too narrow, so it needn't be nearer the real one than the gap without."], "structure": {"cell": {"a": 4.876, "c": 13.167}, "sites": [["Al", "3a", 0, 0, 0], ["Ir", "3b", 0, 0, 0.5], ["F", "18f", 0.0216, 0.3722, 0.7454]], "relaxed_in": "r²SCAN", "starting_structure": "a calculated one from the Alexandria database"}, "values": {"refractive_index_at_long_wavelengths": 1.59, "electronic_permittivity": 2.52, "refractive_index_at_589_nm": 1.6, "refractive_index_at_589_nm_by_polarisation": {"across c": 1.6, "along c": 1.61}, "birefringence_at_long_wavelengths": 0.008, "birefringence_at_589_nm": 0.01, "abbe_number": 64, "onset_of_direct_absorption_at_1_per_μm_eV": 4.34, "onset_above_band_gap_eV": 0.11, "onset_of_direct_absorption_at_10_per_μm_eV": 8.57, "direct_absorption_at_589_nm_per_μm": 0, "efficiency_of_an_ideal_solar_cell_0.5_μm_thick_by_direct_absorption_percent": 0.0}, "ground_state": {"method": "r²SCAN", "program": "dft", "energy_above_hull_meV_per_atom": 38, "magnetic_order": "none"}, "notes_on_the_results": {"notes": ["Every transition is moved up by 1.68 eV, which without the coupling would make the least direct gap 4.56 eV, as in HSE06. The coupling narrows r²SCAN's least direct gap by 0.23 eV, to 2.65 eV, which the shift makes 4.33 eV. It narrows r²SCAN's band gap by 0.33 eV, and the same change turns the 4.56 eV in HSE06 into 4.23 eV.", "The polarisations' onsets lie close together: their spread, from where one reaches 1 per μm to where all do, is 0.02 eV.", "Up to 11 eV, the mean ε₂, smoothed by 0.1 eV, has peaks of 0.24 at 4.6 eV, 0.37 at 5.3 eV and 3.5 at 9.0 eV.", "Without the coupling, by the same functional and shift, absorption would reach 1 per μm at 4.65 eV, which is 0.09 eV above its band gap of 4.56 eV; the index at 589 nm would be 1.60; the Abbe number would be 62.7; a film's efficiency would be 0.0%."]}, "run_times": {"this_property": ["r²SCAN single point (8 atoms, 100 k-points): 5 s on 4 vCPUs (AMD EPYC).", "HSE06 single point with band energies (8 atoms, 100 k-points, bands at 3 k-points): 11 s on 16 vCPUs (AMD EPYC).", "r²SCAN+SOC single point with band energies (8 atoms, 100 k-points, with a search for the band edges over many further k-points): 6 s on 16 vCPUs (AMD EPYC).", "r²SCAN+SOC single point with independent-particle optics (8 atoms, 6×6×6 k-mesh, 24×24×24 k-mesh for the optics, 116 bands): 5.6 min on 16 vCPUs (AMD EPYC).", "r²SCAN single point with independent-particle optics (8 atoms, 6×6×6 k-mesh, 24×24×24 k-mesh for the optics, 58 bands): 28 s on 16 vCPUs (AMD EPYC).", "r²SCAN single point with independent-particle optics (8 atoms, 6×6×6 k-mesh, 58 bands, k·p interpolation between the k-points): 21 s on 4 vCPUs (AMD EPYC).", "Together these used 1.7 vCPU-hours."]}}